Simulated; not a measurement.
{"material": "amorphous As₄₃Se₅₇", "family": "infrared chalcogenide glasses", "design": {"base": "As", "second": "Se", "second_percent": 57, "third": null, "third_percent": 0, "fourth": null, "fourth_percent": 0}, "nominal_atomic_percent": {"As": 43.0, "Se": 57.0}, "method": "One cell of this glass, which learned potentials quenched from the melt and DFT then relaxed. One cell's values scatter about the glass's. The melts were cooled under a load, which was chosen to bring six trial glasses near their measured densities. So fast a quench leaves more disorder than a real glass has, and the composition may really crystallise or unmix. VASP then calculated the cells in r²SCAN+rVV10 at one k-point, without spin. A cell counts as relaxed if no force is over 0.15 eV/Å. A learned potential proposes how the ions follow a strain or a field, and directions in which it slides are pinned. That can leave one cell's modulus a fifth too high. The moduli are Voigt's averages, an upper bound. Neighbours are counted within 0.4 Å of the sum of their covalent radii but not across four-membered rings, and their means are over the atoms. The mean bond length averages each kind of bond's median. The formation energy is from the elements' crystals and molecules, whose runs had their own cutoff and k-meshes, with no correction. The electrons' responses are plain r²SCAN's. The spectrum is of independent electrons on a finer mesh, with the empty bands raised by HSE06's shift. Tauc's line is fitted where α is 100,000 to 400,000 per cm. The index is at 1550 nm, from that spectrum alone. The index leaves out the defects' absorption, below the Tauc gap or under 0.25 eV in r²SCAN. A nearly gapless cell's index can be a fifth from the others'.", "check_against_measurements": {"summary": "Against measurements on chalcogenide films and glasses, this method's mean error, and its root-mean-square error in a change, were: density 3% low and 4% (32 cases, and 1 with no value); Young's modulus 14% low and 20% (32 cases); index 7% high and 11% (18 cases); dielectric constant κ 4% high and 24% (8 cases, and 2 with no value); Tauc gap 22% low and 29% (27 cases). Over amorphous materials of all sorts, they were 1% high and 2% for 50 bond lengths, and 1% high and 13% for 53 coordination numbers. Between like materials the Tauc gap did no better than predicting no change. There were too few cases to judge dielectric constant κ. No formation energy or thermal conductivity was compared.", "properties": {"density": {"bar": "met", "least_change_taken_as_resolved": "10%"}, "Young's modulus": {"bar": "missed, with an error in a change of 20%, against a bar of 13% and 44% for predicting no change", "least_change_taken_as_resolved": "22%"}, "refractive index": {"bar": "missed, with an error in a change of 11%, against a bar of 3.5% and 22% for predicting no change", "least_change_taken_as_resolved": "13%"}, "mean bond length": {"bar": "missed, with an error in a change of 2.7% among films, against a bar of 2% and 22% for predicting no change", "least_change_taken_as_resolved": "4%"}, "mean coordination number": {"bar": "missed, with an error in a change of 13% (15% among films), against a bar of 10% and 69% for predicting no change", "least_change_taken_as_resolved": "17%"}}, "failed": {"Tauc gap, between like materials": "an error in a change of 29%, against a bar of 9% and 24% for predicting no change"}}, "atoms_in_the_cell": {"As": 44, "Se": 58}, "density_g_per_cm3": 4.461, "youngs_modulus_gpa": 15.63, "mean_coordination": 2.431, "mean_bond_length_angstrom": 2.427, "formation_energy_ev_per_atom": -0.038, "static_dielectric_constant": 12.505, "refractive_index": 2.891, "tauc_gap_ev": 1.515, "bulk_modulus_gpa": 13.841, "shear_modulus_gpa": 5.958, "electronic_dielectric_constant": 8.043, "hse06_gap_between_levels_at_gamma_ev": 1.38, "failures": [], "structure_from_the_learned_potential": {"cubic_cell_side_angstrom": 14.243, "positions_angstrom": {"As": [[5.193, 13.585, 1.947], [0.842, 8.77, 6.479], [9.586, 2.28, 1.241], [2.482, 6.15, 9.888], [9.379, 4.792, 1.212], [7.243, 2.098, 0.444], [0.83, 12.533, 12.608], [10.306, 11.245, 11.836], [3.834, 8.441, 5.254], [5.24, 7.563, 14.165], [10.977, 6.544, 10.351], [2.589, 9.391, 1.75], [2.449, 9.519, 9.72], [8.933, 0.254, 12.65], [0.23, 0.913, 1.844], [12.789, 1.09, 6.395], [6.966, 9.468, 11.679], [11.204, 4.972, 6.841], [3.16, 4.993, 4.731], [0.502, 5.345, 13.032], [2.294, 11.822, 4.545], [11.246, 12.869, 4.585], [9.907, 1.604, 8.209], [10.864, 5.921, 4.456], [13.166, 3.639, 4.147], [6.639, 2.889, 9.178], [8.464, 13.404, 6.531], [7.395, 11.722, 0.238], [13.371, 10.549, 9.192], [4.526, 4.165, 12.012], [5.361, 5.614, 3.678], [12.817, 13.286, 13.466], [11.609, 9.209, 3.88], [1.789, 1.84, 12.737], [8.901, 8.377, 12.851], [4.88, 11.908, 8.989], [13.588, 7.577, 1.225], [5.163, 2.29, 5.08], [13.097, 13.318, 9.244], [8.393, 11.098, 8.766], [1.471, 6.276, 3.422], [3.291, 0.226, 6.864], [4.863, 5.642, 7.434], [14.021, 4.171, 10.883]], "Se": [[10.472, 13.504, 10.978], [6.964, 12.64, 9.984], [6.598, 1.287, 2.604], [14.155, 6.666, 5.21], [5.139, 14.064, 5.283], [11.344, 8.341, 1.626], [4.232, 9.748, 0.003], [6.538, 5.177, 5.759], [10.128, 11.055, 3.498], [13.371, 13.029, 1.529], [11.644, 4.302, 10.983], [7.086, 4.509, 0.534], [8.919, 2.818, 10.043], [6.408, 5.324, 9.273], [0.23, 5.81, 9.191], [4.336, 10.775, 5.317], [12.784, 6.681, 13.384], [12.162, 10.966, 13.339], [4.162, 14.197, 9.056], [0.378, 4.392, 2.386], [5.873, 2.259, 11.397], [12.857, 9.024, 7.367], [10.745, 12.638, 6.977], [5.685, 13.29, 13.821], [9.765, 6.291, 8.214], [13.987, 2.06, 14.003], [3.793, 11.091, 10.99], [0.619, 9.452, 0.328], [12.291, 1.842, 8.691], [0.341, 2.575, 5.811], [2.422, 13.988, 13.696], [11.124, 9.877, 10.022], [2.933, 3.811, 10.255], [7.515, 11.159, 6.504], [7.455, 8.954, 9.398], [9.824, 3.042, 6.29], [7.597, 7.99, 0.579], [12.435, 1.719, 2.891], [9.331, 13.212, 0.399], [0.862, 13.694, 10.456], [4.957, 8.096, 7.36], [1.72, 10.964, 7.963], [0.651, 10.074, 4.442], [3.385, 2.91, 3.536], [3.435, 3.147, 13.949], [10.471, 1.99, 13.273], [0.339, 9.48, 10.936], [2.583, 11.779, 2.168], [6.629, 11.743, 2.527], [9.188, 14.088, 4.302], [9.024, 6.23, 11.769], [9.831, 8.016, 4.964], [3.751, 2.579, 7.092], [5.481, 8.007, 3.564], [2.169, 6.859, 12.193], [0.026, 13.564, 7.151], [5.571, 7.53, 11.805], [8.925, 4.71, 3.602]]}}, "structure_relaxed_by_dft": {"cubic_cell_side_angstrom": 14.312, "positions_angstrom": {"As": [[5.116, 13.641, 1.778], [0.915, 8.862, 6.577], [9.527, 2.176, 1.216], [2.251, 6.152, 9.783], [9.462, 4.7, 1.212], [7.211, 2.113, 0.294], [1.017, 12.643, 12.735], [10.476, 11.276, 11.916], [3.912, 8.481, 5.301], [5.22, 7.581, 14.222], [11.002, 6.509, 10.472], [2.646, 9.407, 1.774], [2.582, 9.622, 9.732], [8.971, 0.165, 12.708], [0.072, 1.111, 1.862], [12.826, 1.124, 6.509], [6.957, 9.466, 11.765], [11.231, 4.996, 6.862], [3.11, 4.949, 4.77], [0.493, 5.509, 13.165], [2.307, 11.822, 4.569], [11.176, 12.97, 4.731], [9.95, 1.689, 8.355], [10.848, 5.964, 4.474], [13.195, 3.771, 4.284], [6.692, 2.922, 9.194], [8.477, 13.501, 6.739], [7.338, 11.682, 0.199], [13.526, 10.698, 9.198], [4.477, 4.256, 11.855], [5.299, 5.614, 3.715], [13.058, 13.507, 13.369], [11.564, 9.284, 3.935], [1.798, 1.939, 12.802], [8.906, 8.368, 12.93], [5.076, 11.88, 9.112], [13.564, 7.684, 1.318], [5.315, 2.246, 4.959], [13.285, 13.48, 9.433], [8.53, 11.067, 8.902], [1.453, 6.344, 3.51], [3.48, 0.127, 6.806], [4.852, 5.658, 7.416], [14.014, 4.173, 11.116]], "Se": [[10.462, 13.495, 10.972], [7.124, 12.545, 10.225], [6.595, 1.205, 2.43], [0.033, 6.607, 5.412], [5.177, 14.068, 5.084], [11.419, 8.757, 1.576], [4.283, 9.8, 0.03], [6.502, 5.03, 5.766], [10.038, 11.13, 3.714], [13.268, 13.321, 1.432], [11.628, 4.298, 11.258], [7.155, 4.518, 0.527], [8.934, 2.927, 10.168], [6.344, 5.346, 9.315], [14.271, 5.725, 9.316], [4.371, 10.84, 5.369], [12.776, 6.73, 13.555], [12.482, 11.17, 13.233], [4.611, 14.235, 8.891], [0.3, 4.47, 2.49], [5.783, 2.297, 11.365], [12.97, 9.153, 7.404], [10.775, 12.755, 7.151], [5.704, 13.285, 13.744], [9.796, 6.222, 8.319], [14.035, 2.224, 14.025], [3.8, 11.256, 11.067], [0.787, 9.238, 0.226], [12.354, 1.926, 8.808], [0.325, 2.556, 5.834], [2.523, 14.215, 13.795], [11.306, 9.895, 10.135], [2.786, 3.825, 10.187], [7.537, 11.24, 6.688], [7.562, 8.922, 9.517], [9.868, 3.041, 6.359], [7.59, 7.902, 0.565], [12.37, 1.947, 2.902], [9.359, 13.077, 0.314], [1.095, 13.647, 10.496], [5.134, 8.109, 7.345], [1.725, 11.072, 8.001], [0.703, 10.04, 4.469], [3.549, 2.992, 3.416], [3.44, 3.344, 13.892], [10.623, 1.765, 13.409], [0.414, 9.46, 10.846], [2.475, 11.784, 2.163], [6.565, 11.837, 2.476], [9.078, 14.141, 4.472], [8.957, 6.249, 11.776], [9.749, 8.033, 4.922], [3.941, 2.501, 6.989], [5.567, 8.01, 3.647], [2.109, 6.951, 12.079], [0.049, 13.722, 7.296], [5.54, 7.527, 11.861], [9.013, 4.623, 3.61]]}}, "run_times": ["melt and quench on a learned NEP in LAMMPS, and an anneal on PET-MAD-S 1.6, 6 runs (98 to 102 atoms): 964 to 1,169 s each on 4 vCPUs (AMD EPYC).", "r²SCAN+rVV10 relaxation in VASP, 6 runs (98 to 102 atoms): 335 to 1,030 s each on 16 vCPUs (AMD EPYC).", "r²SCAN response to a field in VASP, 3 runs (98 to 102 atoms): 1,243 to 3,345 s each on 16 vCPUs (AMD EPYC, Intel Xeon).", "r²SCAN+rVV10 elastic constants in VASP, 6 runs (98 to 102 atoms): 790 to 1,430 s each on 16 vCPUs (AMD EPYC).", "HSE06 levels in VASP, 4 runs (98 to 102 atoms): 122 to 321 s each on 16 vCPUs (AMD EPYC, Intel Xeon).", "r²SCAN optical spectrum in VASP, 4 runs (98 to 102 atoms): 360 to 776 s each on 16 vCPUs (AMD EPYC, Intel Xeon).", "r²SCAN+rVV10 force constants in VASP, 2 runs (102 atoms): 478 to 684 s each on 16 vCPUs (AMD EPYC).", "r²SCAN response to a field in VASP, with no result: 205 s on 16 vCPUs (AMD EPYC)."]}